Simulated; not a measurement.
{"property": "adsorption energy", "adsorbate": "C4F8", "adsorbate_name": "octafluorocyclobutane", "adsorbate_formula": "C4F8", "surface": "bare amorphous InGaZnO₄", "series": ["Adsorption of the fluorocarbons on bare amorphous InGaZnO₄, changing the carbon frame"], "definition": "The energy of the slab with one adsorbate, less those of the relaxed clean slab and the free adsorbate, so that a negative one means binding. It has no zero-point, thermal or spin–orbit term.", "method": "Plane-wave PAW DFT, with a dipole correction and Gaussian smearing of 0.01 eV, extrapolated to none. r²SCAN+rVV10 relaxed the slabs at a cutoff of 570 eV with the Γ point. rev-vdW-DF2, RPBE-D3, HSE06-D3 and ωB97M-V are self-consistent single points on those structures, at 510 eV (570 for ωB97M-V). D3 is the dftd3 library's, with zero damping for RPBE and Becke–Johnson damping for HSE06. The free adsorbate is in a box, at Γ, relaxed from a conformer that the learned potential OrbMol chose. The DFT code's cutoffs are the middle of a smooth edge, and its single points have its search for lower electronic states. The slab's runs have no spin, and that with the adsorbate was tested for a magnetic state.", "slab": "The slab was cut from a glass that the learned potential PET-MAD-S 1.6 quenched from the melt, and that r²SCAN+rVV10 relaxed to zero stress. Its lower part is held, and carries three split water molecules. That potential placed the water, and annealed the slab, and r²SCAN+rVV10 then chose among several forms. Its cell has 51 O, 12 Zn, 12 In, 12 Ga and 6 H, and one adsorbate on one side, which is 0.86 per nm².", "search": "The learned potential PET-MAD with D3 and another learned potential proposed poses from 240 starts and 48 further moves. DFT took a few steps in 10 trials, and went on to relax 3. The search was for the whole molecule, and didn't look for its reactions, whose products may lie much lower. Starts were put in contact, so a barrier may lie between the gas and a structure here.", "known_errors": "Against 25 measured energies of small molecules on bare MgO, TiO₂ and ZnO, r²SCAN+rVV10 passed our check. It missed them by 0.12 eV on average (20% of their mean), always binding too strongly, and changes between like cases by 0.08 eV (23%). The other methods' errors in the energies were 9% in rev-vdW-DF2, 17% in RPBE-D3, 24% in HSE06-D3 and 19% in ωB97M-V. None of those adsorbates had F, so this case counts as unchecked. In 76 adsorptions of molecules on silicon and, less often, its oxide and nitride, mostly weak ones, the mean differences from our values corrected to CCSD(T) were 8% (0.05 eV) for r²SCAN+rVV10, 10% for rev-vdW-DF2, 12% for ωB97M-V, 15% for RPBE-D3 and 17% for HSE06-D3. In 70 random cases, two searches that were at least as thorough as this one differed by over 0.05 eV in five (by up to 1.2 eV, or about 50%), and in a sixth only one of them found a minimum with the molecule whole. So a lower structure is missed in a few per cent or more. In 25 cases, 1.3 to 2 times the area moved the energy by 0.02 eV on average (1%), and 0.19 at most. In 27 cases on nine crystalline faces, a slab half as thick again moved it by 0.01 eV on average (1%) and 0.08 at most, but on rutile TiO₂(110) the thickness moved it by up to 0.3 eV (12%). ", "notes": ["This is one patch of 1.2 nm² of one glass, whose sites differ from each other and from other patches'."], "adsorption_energy_eV": {"r²SCAN+rVV10": -0.9, "rev-vdW-DF2": -0.55, "RPBE-D3": -0.36, "HSE06-D3": -0.6, "ωB97M-V": -0.87}, "agreement": "The 5 functionals agree on the sign. They span 0.54 eV, or 60% of r²SCAN+rVV10's value.", "log10_of_the_desorption_rate_per_s": {"about": "Only an estimate, which takes the binding energy for the barrier. Its prefactor of 1e16 per second is assumed, and could be off by two or three powers of ten. Each 0.1 eV of error in the energy is about another, and r²SCAN+rVV10 mostly binds too strongly, so the true rate is probably higher, and may lie outside the range. A reaction may come first.", "150 °C": {"r²SCAN+rVV10": 5, "range_over_the_functionals": [5, 12]}, "300 °C": {"r²SCAN+rVV10": 8, "range_over_the_functionals": [8, 13]}}, "in_r²SCAN+rVV10": {"geometry": {"about": "A bond here is a distance within 0.4 Å of the sum of two covalent radii, or 0.3 Å with H.", "binding": "No atom of it is within bonding distance of the surface, and it has no ordinary hydrogen bond.", "pair_that_comes_nearest_to_a_bond_ang": {"adsorbate F to surface Zn": 2.88}, "height_of_its_lowest_F_over_the_outermost_O_ang": -1.08, "its_most_changed_bonds_free_and_adsorbed_ang": {"C–F": [[1.331, 1.344], [1.34, 1.352], [1.34, 1.328], [1.34, 1.348]], "C–C": [[1.57, 1.581], [1.57, 1.577], [1.57, 1.573], [1.57, 1.569]]}, "largest_move_in_the_slab_but_for_H_ang": {"O": 0.08}, "shortest_distance_to_its_periodic_images_ang": 7.17}, "parts_of_the_energy_eV": {"straining_the_slab": 0.01, "straining_the_adsorbate": 0.04, "joining_the_two_in_those_shapes": -0.95}, "rVV10's_term_within_the_whole_eV": -0.48, "bader_charges_e": {"net_on_the_adsorbate's_atoms": -0.07}, "dipole_of_the_free_adsorbate_debye": 0.0, "shift_of_the_vacuum_level_on_adsorption_eV": -0.2, "structure": {"about": "In Å, from the slab's nearest atom, with z along the outward normal.", "cell_ang": [[10.829, 0.0, 0.0], [0.318, 10.751, 0.0], [0.0, 0.0, 32.0]], "adsorbate": ["F -4.14 -2.85 1.88", "C -3.99 -1.77 1.14", "F -4.90 -1.76 0.14", "C -2.54 -1.48 0.62", "F -1.62 -2.32 1.09", "F -2.46 -1.41 -0.72", "C -2.56 -0.08 1.35", "F -2.58 0.97 0.51", "F -1.64 0.09 2.28", "C -3.98 -0.42 1.94", "F -3.96 -0.60 3.26", "F -4.96 0.43 1.62"], "nearest_atoms_of_the_slab": ["O 0.00 0.00 0.00", "Zn -6.57 0.20 -1.15", "Ga -0.38 1.05 -1.44", "O -3.52 -4.40 -0.55", "O -4.90 0.90 -1.34", "Ga -7.50 -2.81 -0.83", "Zn -3.50 0.63 -2.62", "O -1.61 0.59 -2.76", "O -6.23 -3.16 -2.21", "O -6.95 -4.01 0.36", "O -7.79 -1.00 -0.52", "In -5.46 -4.75 -0.76", "O -3.15 -3.25 -3.40", "Ga -2.71 -4.51 -2.13", "Ga 1.19 -1.03 -0.91", "O 1.44 -2.88 -1.16", "O -4.17 -0.51 -4.07", "O -0.25 -2.15 -3.82"]}}, "orbital_levels_from_the_vacuum_eV": {"about": "A thin slab's edges differ from a thick crystal's, and may be those of either face. An empty level within 1.2 eV of the vacuum is left out.", "r²SCAN+rVV10": {"clean_slab_over_the_whole_zone": {"highest_filled": -7.22, "lowest_empty": -5.28}, "free_adsorbate": {"highest_filled": -8.22, "lowest_empty": -1.9}, "with_the_adsorbate_on_the_mesh": {"highest_filled": -7.03, "lowest_empty": -5.07, "shares_of_those_on_the_adsorbate": [0.01, 0.01]}}, "HSE06": {"clean_slab_over_the_whole_zone": {"highest_filled": -8.01, "lowest_empty": -4.99}, "free_adsorbate": {"highest_filled": -9.23, "lowest_empty": -1.52}, "with_the_adsorbate_on_the_mesh": {"highest_filled": -7.83, "lowest_empty": -4.78, "shares_of_those_on_the_adsorbate": [0.01, 0.01]}}}, "runs_below": "They are those on the slab with its adsorbate, and any that ran out of memory. The references' had like inputs, and are left out with their warnings. The first steps were stopped after six on purpose, which the DFT code can call a failure.", "run_times": ["relaxations with a learned potential, and not DFT (105 atoms): 32 s on one shared H100.", "search for poses with the learned potential PET-MAD-S 1.6.0 and D3 (105 atoms): 931 s on 16 vCPUs (Intel Xeon).", "r²SCAN+rVV10 first steps from several poses in the DFT code, 3 runs (105 atoms): 142 to 470 s each on 8 vCPUs (AMD EPYC).", "r²SCAN+rVV10 relaxation (105 atoms): 76 s on 8 vCPUs (AMD EPYC).", "r²SCAN+rVV10 single point, 2 runs (105 atoms): 167 to 278 s each on 8 vCPUs (Intel Xeon).", "rev-vdW-DF2 and RPBE single points (105 atoms): 65 s on 8 vCPUs (Intel Xeon).", "HSE06 single point (105 atoms): 257 s on 8 vCPUs (AMD EPYC).", "run in the DFT code that needed more memory: 476 s on 8 vCPUs (Intel Xeon).", "ωB97M-V single point (105 atoms): 549 s on 16 vCPUs (Intel Xeon)."]}